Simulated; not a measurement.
{"material": "Sb(0001) on Al₂O₃(11−20) (corundum structure)", "family": "metal films on oxides and halides", "design": {"metal": "Sb(0001)", "substrate": "Al2O3(11-20)"}, "interface": "Sb(0001) on Al₂O₃(11−20) (corundum structure)", "metal_structure": "α-arsenic", "model": "A clean film on a clean face, at 0 K. It is strained to a common cell with at least six of its atoms to a layer, and never to a smaller one or a multiple of that, even where the two lattices match, so it usually meets the face at many different sites. The work of adhesion is the work to part them, or twice the metal's surface energy if that is less. The contact angle follows from it by the Young–Dupré equation.", "method": "r²SCAN+rVV10 with PAW at 450 eV, in the DFT code. The learned potential PET-MAD searched for the face's reconstruction and the film's placing, and DFT relaxed the lowest that it found, with the ceramic's lower half held and the film's outer layers rigid. There is no dipole correction. The metal's surface energy is for the film's own strain, by r²SCAN+rVV10, with its own PAW datasets and a smooth cutoff centred on 300 eV. The crystal was strained in the plane as the film is, and its planes' spacing was relaxed. A slab of eight such planes, with one cell in the plane and so no room to reconstruct, was relaxed along its normal, and counted from that crystal. Left free, its planes had moved sideways by under 0.5 Å. With no strain that method gives 0.29 J/m², against 0.30 at 450 eV in the DFT code. Each material's crystal, the ceramic's surface energy and an insulator's band edges were calculated once beforehand, and aren't among this design's timed runs. The crystals and edges are from the DFT code, and a surface energy whose method isn't given above is from the DFT code.", "check_against_measurements": {"summary": "The work of adhesion was compared with published wetting, mostly read at second hand (Harding 1970, Ogino 1973, Li 1992, Gladkikh 2015, and others). Nearly all is of liquid drops, whose works were divided by 0.78, the median ratio of the liquids' measured tensions to the calculated surface energies. On 46 pairs, changes were 0.73 J/m² off, against 0.84 for predicting none, but changes of substrate alone were no better than predicting none, and Fe, Co and Ni on silica came out about 1 J/m² too low. So the least change is supported only for a change of metal. A single contact angle, fitted to all pairs, does better, at 0.60. Pairs that reacted in the laboratory were left out, though some are allowed here, such as Ti on MgO. The angle was not scored, and the height and the barrier are unchecked. Three pairs that were found later, on Y₂O₃ and BaTiO₃, were missed by 0.4 to 0.6 J/m², and leave those figures nearly as they are. Only 16 of the listed crystals were compared, so the rest are unchecked, as are films of Sb, Bi and compounds.", "properties": {"work of adhesion": {"bar": "missed, with an error in a change of 0.73 J/m² where at most 0.45 was allowed, and 73% of signs right where 80% were needed", "least_change_taken_as_resolved": "0.8 J/m²"}}, "failed": {"a work of adhesion's change between two substrates": "an error in a change of 0.68 J/m², against a bar of 0.45 and 0.60 for predicting no change"}}, "caution": "Some of these results are doubtful; see the notes after them.", "work_of_adhesion_J_per_m2": 0.34, "work_to_part_J_per_m2": 0.34, "work_to_part_before_sides_relax_J_per_m2": 0.38, "work_to_part_by_PET_MAD_J_per_m2": 0.13, "given_back_as_sides_relax_J_per_m2": {"film": 0.02, "ceramic": 0.02}, "contact_angle_degrees": 93, "metal_surface_energy_J_per_m2": 0.36, "ceramic_surface_energy_mean_of_both_faces_J_per_m2": 2.51, "first_layer_above_highest_ceramic_atom_angstrom": 2.46, "first_layer_to_nearest_ceramic_atom": {"Sb–O": {"least_angstrom": 3.01, "mean_angstrom": 3.16, "film_atoms": 8, "film_atoms_near_the_least": 6, "near_means_within_angstrom": 0.35}, "Sb–Al": {"least_angstrom": 3.4, "mean_angstrom": 3.61, "film_atoms": 8, "film_atoms_near_the_least": 6, "near_means_within_angstrom": 0.35}}, "in_the_top_angstrom_of_a_cell_of_the_bare_face": "3 O and 4 Al", "area_angstrom2": 142.3, "film_principal_strains": [0.0622, 0.0327], "angle_as_laid_between_film_shortest_in_plane_bond_and_face_shortest_repeat_degrees": 11.2, "k_mesh": [3, 2, 1], "electron_barrier_with_HSE06_edges_eV": 3.35, "ceramic_HSE06_gap_on_its_mesh_eV": 8.16, "barrier_range_over_the_middle_atoms_eV": 0.41, "barrier_definition": "The bulk's HSE06 conduction edge, lined up on the electrostatic potential at the slab's middle atoms, less the slab's r²SCAN+rVV10 Fermi level. The range is the span of those atoms' line-ups. That span is between single sites of a thin, relaxed slab, and isn't the mean's error. In 173 test designs the innermost atoms alone moved the mean by at most about 0.25 eV.", "bulk_HSE06_and_r2SCAN_edges_seconds_on_16_CPUs": 27, "crystals": ["Sb is indexed in R-3m, with a = 4.328 Å, c = 11.344 Å, as DFT relaxed it. It started from the Crystallography Open Database's entry 9009655, which PET-MAD relaxed first."], "structure_relaxed_by_PET_MAD": {"cell_angstrom": [[-7.506, -5.094, 0.0], [5.424, -15.282, 0.0], [0.0, 0.0, 31.707]], "elements": ["O", "O", "O", "O", "O", "O", "O", "O", "O", "O", "O", "O", "Al", "Al", "Al", "Al", "Al", "Al", "Al", "Al", "Al", "Al", "Al", "Al", "Al", "Al", "Al", "Al", "O", "O", "O", "O", "O", "O", "O", "O", "O", "O", "O", "O", "O", "O", "O", "O", "O", "O", "O", "O", "O", "O", "O", "O", "Al", "Al", "Al", "Al", "Al", "Al", "Al", "Al", "Al", "Al", "Al", "Al", "Al", "Al", "Al", "Al", "O", "O", "O", "O", "O", "O", "O", "O", "O", "O", "O", "O", "O", "O", "O", "O", "O", "O", "O", "O", "O", "O", "O", "O", "Al", "Al", "Al", "Al", "Al", "Al", "Al", "Al", "Al", "Al", "Al", "Al", "Al", "Al", "Al", "Al", "O", "O", "O", "O", "O", "O", "O", "O", "O", "O", "O", "O", "O", "O", "O", "O", "O", "O", "O", "O", "O", "O", "O", "O", "Al", "Al", "Al", "Al", "Al", "Al", "Al", "Al", "Al", "Al", "Al", "Al", "Al", "Al", "Al", "Al", "O", "O", "O", "O", "O", "O", "O", "O", "O", "O", "O", "O", "Sb", "Sb", "Sb", "Sb", "Sb", "Sb", "Sb", "Sb", "Sb", "Sb", "Sb", "Sb", "Sb", "Sb", "Sb", "Sb", "Sb", "Sb", "Sb", "Sb", "Sb", "Sb", "Sb", "Sb", "Sb", "Sb", "Sb", "Sb", "Sb", "Sb", "Sb", "Sb", "Sb", "Sb", "Sb", "Sb", "Sb", "Sb", "Sb", "Sb", "Sb", "Sb", "Sb", "Sb", "Sb", "Sb", "Sb", "Sb"], "positions_angstrom": [[-3.31, -15.285, 5.5], [-2.789, -10.191, 5.5], [-2.269, -5.097, 5.5], [3.676, -15.285, 5.5], [1.941, -8.379, 5.752], [-5.044, -8.379, 5.752], [-4.524, -3.286, 5.752], [1.421, -13.473, 5.752], [-0.011, -6.903, 5.753], [0.51, -1.809, 5.753], [-1.052, -17.091, 5.753], [-0.531, -11.997, 5.753], [-3.954, -13.955, 6.387], [-3.434, -8.861, 6.387], [-2.913, -3.767, 6.387], [3.032, -13.955, 6.387], [-2.144, -11.52, 6.388], [-1.623, -6.426, 6.388], [-1.103, -1.332, 6.388], [-2.665, -16.614, 6.388], [1.727, -6.702, 6.476], [-5.259, -6.702, 6.476], [0.686, -16.89, 6.476], [1.206, -11.796, 6.476], [0.204, -8.582, 6.475], [0.724, -3.488, 6.475], [-0.838, -18.769, 6.475], [-0.317, -13.676, 6.475], [-2.079, -13.505, 7.044], [-1.558, -8.411, 7.044], [-1.038, -3.317, 7.044], [-2.6, -18.598, 7.044], [-4.019, -11.966, 7.046], [-3.499, -6.872, 7.046], [2.446, -17.06, 7.046], [2.967, -11.966, 7.046], [0.705, -10.188, 7.277], [1.225, -5.094, 7.277], [-5.76, -5.094, 7.277], [0.184, -15.282, 7.277], [0.965, -7.641, 7.971], [-6.021, -7.641, 7.971], [-0.077, -17.829, 7.971], [0.444, -12.735, 7.971], [-1.791, -10.949, 8.097], [-1.271, -5.855, 8.097], [-0.75, -0.761, 8.097], [-2.312, -16.043, 8.097], [3.201, -9.427, 8.097], [-3.785, -9.427, 8.097], [-3.264, -4.333, 8.097], [2.68, -14.521, 8.097], [0.392, -6.115, 8.82], [-6.594, -6.115, 8.82], [-0.649, -16.303, 8.82], [-0.129, -11.209, 8.82], [1.538, -9.167, 8.821], [-5.447, -9.167, 8.821], [-4.927, -4.073, 8.821], [1.018, -14.261, 8.821], [-2.501, -14.218, 8.76], [-1.98, -9.124, 8.76], [-1.46, -4.03, 8.76], [4.485, -14.218, 8.76], [-3.596, -11.252, 8.76], [-3.076, -6.158, 8.76], [2.869, -16.346, 8.76], [3.39, -11.252, 8.76], [-0.285, -9.407, 9.521], [0.235, -4.314, 9.521], [-1.327, -19.595, 9.521], [-0.806, -14.501, 9.521], [-5.29, -10.968, 9.521], [-4.77, -5.874, 9.521], [1.175, -16.062, 9.521], [1.696, -10.968, 9.521], [-3.048, -12.735, 9.713], [-2.527, -7.641, 9.713], [-2.007, -2.547, 9.713], [3.938, -12.735, 9.713], [-3.311, -15.285, 10.291], [-2.787, -10.187, 10.289], [-2.268, -5.093, 10.292], [3.674, -15.285, 10.291], [1.953, -8.426, 10.491], [-5.031, -8.423, 10.491], [-4.513, -3.334, 10.496], [1.43, -13.523, 10.495], [-0.02, -6.852, 10.492], [0.498, -1.758, 10.496], [-1.065, -17.044, 10.498], [-0.542, -11.951, 10.493], [-3.855, -13.799, 11.217], [-3.333, -8.697, 11.212], [-2.816, -3.61, 11.226], [3.128, -13.804, 11.226], [-2.241, -11.676, 11.215], [-1.718, -6.574, 11.222], [-1.204, -1.485, 11.224], [-2.768, -16.773, 11.224], [1.805, -6.614, 11.153], [-5.182, -6.609, 11.16], [0.761, -16.803, 11.159], [1.283, -11.713, 11.152], [0.129, -8.665, 11.151], [0.65, -3.568, 11.153], [-0.913, -18.858, 11.163], [-0.393, -13.766, 11.159], [-2.056, -13.505, 11.894], [-1.53, -8.398, 11.891], [-1.01, -3.31, 11.899], [-2.577, -18.601, 11.902], [-4.042, -11.97, 11.892], [-3.518, -6.872, 11.898], [2.42, -17.07, 11.906], [2.937, -11.976, 11.903], [0.707, -10.19, 12.02], [1.236, -5.088, 12.021], [-5.753, -5.089, 12.039], [0.18, -15.286, 12.035], [0.969, -7.636, 12.747], [-6.01, -7.632, 12.745], [-0.078, -17.829, 12.758], [0.437, -12.74, 12.757], [-1.829, -10.976, 12.95], [-1.294, -5.871, 12.96], [-0.785, -0.786, 12.963], [-2.362, -16.08, 12.967], [3.235, -9.398, 12.954], [-3.738, -9.395, 12.958], [-3.226, -4.318, 12.969], [2.706, -14.511, 12.952], [0.472, -6.025, 13.498], [-6.519, -6.032, 13.508], [-0.587, -16.233, 13.515], [-0.065, -11.133, 13.501], [1.473, -9.245, 13.494], [-5.502, -9.231, 13.508], [-4.995, -4.131, 13.554], [0.943, -14.339, 13.527], [-2.432, -14.082, 13.598], [-1.902, -8.96, 13.592], [-1.37, -3.882, 13.606], [4.557, -14.1, 13.608], [-3.672, -11.4, 13.591], [-3.159, -6.288, 13.602], [2.78, -16.491, 13.618], [3.3, -11.415, 13.617], [-0.292, -9.459, 14.229], [0.258, -4.353, 14.242], [-1.332, -19.66, 14.268], [-0.828, -14.576, 14.256], [-5.283, -10.906, 14.243], [-4.768, -5.812, 14.269], [1.168, -15.998, 14.273], [1.685, -10.903, 14.256], [-3.044, -12.735, 14.517], [-2.522, -7.625, 14.523], [-2.009, -2.553, 14.53], [3.914, -12.766, 14.524], [-12.191, -12.384, 17.234], [-8.495, -9.802, 17.24], [-4.236, -11.68, 17.304], [-8.032, -14.211, 17.339], [-3.809, -16.083, 17.217], [-7.554, -18.613, 17.23], [-3.445, -20.588, 17.138], [-7.166, -23.167, 17.142], [-10.664, -14.424, 18.735], [-6.911, -11.852, 18.7], [-10.168, -18.864, 18.671], [-6.418, -16.311, 18.685], [-2.29, -18.253, 18.549], [-6.045, -20.802, 18.564], [-7.368, -7.425, 18.583], [-11.124, -9.993, 18.623], [-6.162, -5.063, 20.916], [-9.915, -7.61, 20.916], [-5.744, -9.52, 20.916], [-9.498, -12.067, 20.916], [-5.327, -13.977, 20.916], [-9.08, -16.524, 20.916], [-4.909, -18.435, 20.916], [-8.662, -20.982, 20.916], [-12.139, -12.28, 22.426], [-8.386, -9.732, 22.426], [-4.215, -11.643, 22.426], [-7.968, -14.19, 22.426], [-3.797, -16.1, 22.426], [-7.55, -18.647, 22.426], [-3.38, -20.557, 22.426], [-7.133, -23.104, 22.426], [-10.61, -14.402, 24.697], [-6.856, -11.855, 24.697], [-10.192, -18.859, 24.697], [-6.439, -16.312, 24.697], [-2.268, -18.222, 24.697], [-6.021, -20.769, 24.697], [-7.274, -7.398, 24.697], [-11.027, -9.945, 24.697], [-6.162, -5.063, 26.207], [-9.915, -7.61, 26.207], [-5.744, -9.52, 26.207], [-9.498, -12.067, 26.207], [-5.327, -13.977, 26.207], [-9.08, -16.524, 26.207], [-4.909, -18.435, 26.207], [-8.662, -20.982, 26.207]]}, "structure_relaxed_by_DFT": {"cell_angstrom": [[-7.506, -5.094, 0.0], [5.424, -15.282, 0.0], [0.0, 0.0, 31.707]], "elements": ["O", "O", "O", "O", "O", "O", "O", "O", "O", "O", "O", "O", "Al", "Al", "Al", "Al", "Al", "Al", "Al", "Al", "Al", "Al", "Al", "Al", "Al", "Al", "Al", "Al", "O", "O", "O", "O", "O", "O", "O", "O", "O", "O", "O", "O", "O", "O", "O", "O", "O", "O", "O", "O", "O", "O", "O", "O", "Al", "Al", "Al", "Al", "Al", "Al", "Al", "Al", "Al", "Al", "Al", "Al", "Al", "Al", "Al", "Al", "O", "O", "O", "O", "O", "O", "O", "O", "O", "O", "O", "O", "O", "O", "O", "O", "O", "O", "O", "O", "O", "O", "O", "O", "Al", "Al", "Al", "Al", "Al", "Al", "Al", "Al", "Al", "Al", "Al", "Al", "Al", "Al", "Al", "Al", "O", "O", "O", "O", "O", "O", "O", "O", "O", "O", "O", "O", "O", "O", "O", "O", "O", "O", "O", "O", "O", "O", "O", "O", "Al", "Al", "Al", "Al", "Al", "Al", "Al", "Al", "Al", "Al", "Al", "Al", "Al", "Al", "Al", "Al", "O", "O", "O", "O", "O", "O", "O", "O", "O", "O", "O", "O", "Sb", "Sb", "Sb", "Sb", "Sb", "Sb", "Sb", "Sb", "Sb", "Sb", "Sb", "Sb", "Sb", "Sb", "Sb", "Sb", "Sb", "Sb", "Sb", "Sb", "Sb", "Sb", "Sb", "Sb", "Sb", "Sb", "Sb", "Sb", "Sb", "Sb", "Sb", "Sb", "Sb", "Sb", "Sb", "Sb", "Sb", "Sb", "Sb", "Sb", "Sb", "Sb", "Sb", "Sb", "Sb", "Sb", "Sb", "Sb"], "positions_angstrom": [[-3.31, -15.285, 5.5], [-2.789, -10.191, 5.5], [-2.269, -5.097, 5.5], [3.676, -15.285, 5.5], [1.941, -8.379, 5.752], [-5.044, -8.379, 5.752], [-4.524, -3.286, 5.752], [1.421, -13.473, 5.752], [-0.011, -6.903, 5.753], [0.51, -1.809, 5.753], [-1.052, -17.091, 5.753], [-0.531, -11.997, 5.753], [-3.954, -13.955, 6.387], [-3.434, -8.861, 6.387], [-2.913, -3.767, 6.387], [3.032, -13.955, 6.387], [-2.144, -11.52, 6.388], [-1.623, -6.426, 6.388], [-1.103, -1.332, 6.388], [-2.665, -16.614, 6.388], [1.727, -6.702, 6.476], [-5.259, -6.702, 6.476], [0.686, -16.89, 6.476], [1.206, -11.796, 6.476], [0.204, -8.582, 6.475], [0.724, -3.488, 6.475], [-0.838, -18.769, 6.475], [-0.317, -13.676, 6.475], [-2.079, -13.505, 7.044], [-1.558, -8.411, 7.044], [-1.038, -3.317, 7.044], [-2.6, -18.598, 7.044], [-4.019, -11.966, 7.046], [-3.499, -6.872, 7.046], [2.446, -17.06, 7.046], [2.967, -11.966, 7.046], [0.705, -10.188, 7.277], [1.225, -5.094, 7.277], [-5.76, -5.094, 7.277], [0.184, -15.282, 7.277], [0.965, -7.641, 7.971], [-6.021, -7.641, 7.971], [-0.077, -17.829, 7.971], [0.444, -12.735, 7.971], [-1.791, -10.949, 8.097], [-1.271, -5.855, 8.097], [-0.75, -0.761, 8.097], [-2.312, -16.043, 8.097], [3.201, -9.427, 8.097], [-3.785, -9.427, 8.097], [-3.264, -4.333, 8.097], [2.68, -14.521, 8.097], [0.392, -6.115, 8.82], [-6.594, -6.115, 8.82], [-0.649, -16.303, 8.82], [-0.129, -11.209, 8.82], [1.538, -9.167, 8.821], [-5.447, -9.167, 8.821], [-4.927, -4.073, 8.821], [1.018, -14.261, 8.821], [-2.501, -14.218, 8.76], [-1.98, -9.124, 8.76], [-1.46, -4.03, 8.76], [4.485, -14.218, 8.76], [-3.596, -11.252, 8.76], [-3.076, -6.158, 8.76], [2.869, -16.346, 8.76], [3.39, -11.252, 8.76], [-0.285, -9.407, 9.521], [0.235, -4.314, 9.521], [-1.327, -19.595, 9.521], [-0.806, -14.501, 9.521], [-5.29, -10.968, 9.521], [-4.77, -5.874, 9.521], [1.175, -16.062, 9.521], [1.696, -10.968, 9.521], [-3.048, -12.735, 9.713], [-2.527, -7.641, 9.713], [-2.007, -2.547, 9.713], [3.938, -12.735, 9.713], [-3.31, -15.286, 10.282], [-2.786, -10.187, 10.281], [-2.266, -5.092, 10.282], [3.675, -15.285, 10.28], [1.957, -8.426, 10.477], [-5.025, -8.422, 10.477], [-4.508, -3.333, 10.483], [1.434, -13.524, 10.481], [-0.023, -6.854, 10.478], [0.497, -1.76, 10.48], [-1.068, -17.046, 10.484], [-0.546, -11.954, 10.479], [-3.853, -13.802, 11.217], [-3.331, -8.697, 11.213], [-2.815, -3.611, 11.232], [3.13, -13.807, 11.229], [-2.24, -11.677, 11.216], [-1.716, -6.571, 11.22], [-1.204, -1.485, 11.224], [-2.768, -16.777, 11.226], [1.803, -6.615, 11.155], [-5.183, -6.607, 11.164], [0.759, -16.806, 11.164], [1.281, -11.719, 11.155], [0.133, -8.664, 11.153], [0.656, -3.565, 11.159], [-0.907, -18.859, 11.173], [-0.39, -13.768, 11.165], [-2.058, -13.507, 11.884], [-1.53, -8.396, 11.876], [-1.009, -3.308, 11.887], [-2.578, -18.603, 11.894], [-4.041, -11.971, 11.877], [-3.513, -6.871, 11.885], [2.422, -17.071, 11.896], [2.937, -11.979, 11.891], [0.705, -10.193, 12.0], [1.242, -5.087, 12.005], [-5.749, -5.089, 12.027], [0.178, -15.288, 12.021], [0.971, -7.637, 12.708], [-6.002, -7.627, 12.705], [-0.077, -17.83, 12.717], [0.434, -12.745, 12.715], [-1.825, -10.967, 12.932], [-1.282, -5.856, 12.932], [-0.775, -0.783, 12.934], [-2.359, -16.078, 12.946], [3.227, -9.412, 12.933], [-3.738, -9.403, 12.945], [-3.226, -4.324, 12.955], [2.7, -14.524, 12.93], [0.478, -6.021, 13.492], [-6.511, -6.028, 13.499], [-0.585, -16.246, 13.518], [-0.065, -11.146, 13.504], [1.468, -9.252, 13.484], [-5.498, -9.216, 13.519], [-4.991, -4.109, 13.586], [0.94, -14.337, 13.53], [-2.436, -14.099, 13.593], [-1.897, -8.958, 13.58], [-1.365, -3.882, 13.603], [4.553, -14.116, 13.61], [-3.673, -11.394, 13.577], [-3.151, -6.27, 13.589], [2.787, -16.479, 13.616], [3.3, -11.412, 13.614], [-0.281, -9.45, 14.19], [0.277, -4.329, 14.205], [-1.327, -19.654, 14.242], [-0.83, -14.583, 14.231], [-5.291, -10.916, 14.217], [-4.767, -5.812, 14.246], [1.165, -16.006, 14.245], [1.671, -10.923, 14.224], [-3.042, -12.735, 14.481], [-2.507, -7.613, 14.491], [-2.014, -2.553, 14.508], [3.901, -12.776, 14.498], [-12.286, -12.479, 16.931], [-8.591, -9.847, 16.979], [-4.255, -11.669, 17.114], [-8.056, -14.186, 17.165], [-3.769, -15.976, 16.948], [-7.517, -18.504, 16.983], [-3.477, -20.547, 16.806], [-7.187, -23.146, 16.796], [-10.737, -14.419, 18.559], [-6.97, -11.822, 18.519], [-10.135, -18.822, 18.468], [-6.377, -16.246, 18.486], [-2.296, -18.216, 18.24], [-6.056, -20.777, 18.264], [-7.464, -7.432, 18.292], [-11.24, -10.039, 18.319], [-6.166, -5.04, 20.642], [-9.919, -7.587, 20.642], [-5.748, -9.497, 20.642], [-9.502, -12.044, 20.642], [-5.331, -13.955, 20.642], [-9.084, -16.502, 20.642], [-4.913, -18.412, 20.642], [-8.666, -20.959, 20.642], [-12.143, -12.257, 22.153], [-8.39, -9.71, 22.153], [-4.219, -11.62, 22.153], [-7.972, -14.167, 22.153], [-3.801, -16.077, 22.153], [-7.554, -18.624, 22.153], [-3.383, -20.534, 22.153], [-7.137, -23.081, 22.153], [-10.613, -14.379, 24.424], [-6.86, -11.832, 24.424], [-10.196, -18.836, 24.424], [-6.442, -16.289, 24.424], [-2.272, -18.2, 24.424], [-6.025, -20.747, 24.424], [-7.278, -7.375, 24.424], [-11.031, -9.922, 24.424], [-6.166, -5.04, 25.934], [-9.919, -7.587, 25.934], [-5.748, -9.497, 25.934], [-9.502, -12.044, 25.934], [-5.331, -13.955, 25.934], [-9.084, -16.502, 25.934], [-4.913, -18.412, 25.934], [-8.666, -20.959, 25.934]]}, "notes_on_the_results": {"warnings": ["To fit the cell, the film's area is enlarged by over 5%. The metal's surface energy is that strained film's. The comparison with measurements used unstrained ones, so it doesn't test this one.", "The work to part, the contact angle and any cap on the work of adhesion are the strained film's too. A thick film or a drop would shed the strain, and its values would need a less strained cell."]}, "run_times": ["search of a film's placings with PET-MAD (208 atoms): 139 s on 16 vCPUs (AMD EPYC).", "r²SCAN+rVV10 relaxation of a slab, 5 runs (48 to 208 atoms): 41 to 992 s each on 16 vCPUs (AMD EPYC, Intel Xeon).", "r²SCAN+rVV10 levels of a slab (208 atoms): 166 s on 16 vCPUs (Intel Xeon).", "r²SCAN+rVV10 relaxation of a metal's crystal and slab, 4 runs (8 atoms): 15 to 48 s each on 16 vCPUs (AMD EPYC, Intel Xeon)."]}